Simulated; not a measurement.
{"formula": "K2Cu2GeS4", "space_group": "P2/c", "property": "Seebeck coefficient against doping and temperature", "of": {"carriers": "electrons"}, "method": {"name": "Boltzmann equation at a constant relaxation time, on r²SCAN's bands with spin–orbit coupling", "program": "The DFT code and BoltzTraP2 26.3.1", "known_error": "In our only tests with gaps over 1 eV in r²SCAN, on three oxides and TiCoSb, whose gaps reach 2.2 eV, it fell short of all 14 measured coefficients, typically by a third. Our checks add no k-points between the lines that a note describes, so a value can occasionally be off by several times what they show, above all where many bands cross near an edge, as in a supercell."}, "notes": ["Each mass is that of one parabolic band with as many electrons and the same conductivity or Seebeck coefficient.", "The values without an axis are for grains of all orientations side by side. In so low a symmetry the axes are the conductivity's principal ones, which are found anew at each doping and temperature.", "While one sign of carrier conducts, the coefficient depends on how the relaxation time changes with energy, and not on its length. The second set of values has scattering in proportion to the density of states, which in doped crystals missed measurements by more, nearly always falling short, and sometimes had the wrong sign.", "Doping only moves the Fermi level in the static crystal's bands, which is crude at 10²¹ per cm³. Phonon drag and polarons are left out, and whether the crystal can be so doped or so heated isn't calculated.", "The remaining notes are on the crystal's structure and ground state.", "r²SCAN puts Cu's and Ag's filled d levels too high, so such a compound's gap is typically 0.6 to 1.1 eV too narrow, and can close."], "caution": "Some of these results are doubtful; see the notes after them.", "values": {"net_doping_per_cm3": [1e+18, 1e+19, 1e+20, 1e+21], "seebeck_coefficient_microvolt_per_K": {"300 K": [-392, -204, -74, -62], "600 K": [-525, -332, -172, -90], "900 K": [-635, -438, -255, -116]}, "seebeck_coefficient_with_scattering_by_density_of_states_microvolt_per_K": {"300 K": [-336, -150, -17, 105], "600 K": [-443, -248, -77, 58], "900 K": [-536, -339, -150, 11]}, "seebeck_coefficient_by_axis_microvolt_per_K": {"best conducting": {"300 K": [-396, -208, -79, -60], "600 K": [-529, -335, -174, -87], "900 K": [-636, -439, -254, -112]}, "second": {"300 K": [-393, -205, -76, -54], "600 K": [-527, -333, -173, -80], "900 K": [-633, -436, -251, -106]}, "third": {"300 K": [-384, -195, -57, -86], "600 K": [-512, -319, -163, -119], "900 K": [-637, -441, -261, -142]}}, "conductivity_over_relaxation_time_1e18_per_ohm_m_s": {"300 K": [0.058, 0.56, 4.3, 14], "600 K": [0.037, 0.36, 2.7, 11], "900 K": [0.018, 0.18, 1.6, 8.7]}, "conductivity_over_relaxation_time_by_axis_1e18_per_ohm_m_s": {"best conducting": {"300 K": [0.079, 0.77, 6.2, 22], "600 K": [0.051, 0.5, 3.9, 16], "900 K": [0.026, 0.25, 2.2, 12]}, "second": {"300 K": [0.059, 0.58, 4.4, 15], "600 K": [0.038, 0.37, 2.8, 12], "900 K": [0.019, 0.18, 1.6, 8.7]}, "third": {"300 K": [0.037, 0.35, 2.3, 6.2], "600 K": [0.021, 0.2, 1.4, 5.7], "900 K": [0.01, 0.099, 0.86, 4.8]}}, "undoped_seebeck_coefficient_microvolt_per_K": {"900 K": -610}, "undoped_seebeck_coefficient_with_scattering_by_density_of_states_microvolt_per_K": {"900 K": -902}, "undoped_seebeck_coefficient_by_axis_microvolt_per_K": {"best conducting": {"900 K": -838}, "second": {"900 K": -570}, "third": {"900 K": -265}}, "undoped_conductivity_over_relaxation_time_1e18_per_ohm_m_s": {"900 K": 0.00027}, "undoped_conductivity_over_relaxation_time_by_axis_1e18_per_ohm_m_s": {"best conducting": {"900 K": 0.00033}, "second": {"900 K": 0.0003}, "third": {"900 K": 0.00019}}, "undoped_carriers_of_each_sign_per_cm3": {"900 K": 1.2e+16}, "fermi_level_above_the_conduction_band_bottom_eV": {"300 K": [-0.05, 0.02, 0.14, 0.28], "600 K": [-0.18, -0.06, 0.08, 0.24], "900 K": [-0.38, -0.2, -0.02, 0.19]}, "conductivity_mass_in_electron_masses": {"300 K": [0.48, 0.5, 0.66, 2.0], "600 K": [0.77, 0.79, 1.0, 2.5], "900 K": [1.6, 1.6, 1.8, 3.3]}, "seebeck_mass_in_electron_masses": {"300 K": [0.45, 0.46, 0.55, 2.1], "600 K": [0.64, 0.65, 0.81, 1.6], "900 K": [1.0, 1.0, 1.1, 1.4]}, "highest_power_factor_over_relaxation_time_1e10_W_per_m_K2_s": {"300 K": 5.4, "600 K": 9.6, "900 K": 13}, "doping_at_that_power_factor_per_cm3": {"300 K": 1e+21, "600 K": 6e+20, "900 K": 4e+20}, "seebeck_coefficient_at_that_power_factor_microvolt_per_K": {"300 K": -62, "600 K": -108, "900 K": -160}, "with_a_coefficient_of_at_least_100_microvolt_per_K": {"highest_power_factor_over_relaxation_time_1e10_W_per_m_K2_s": {"300 K": 2.6}, "doping_at_that_power_factor_per_cm3": {"300 K": 3e+19}, "seebeck_coefficient_at_that_power_factor_microvolt_per_K": {"300 K": -135}}, "gap_of_these_bands_eV": 1.69}, "structure": {"cell": {"a": 7.082, "b": 5.337, "c": 11.118, "beta": 112.91}, "sites": [["K", "2a", 0, 0, 0], ["K", "2e", 0, 0.4742, 0.25], ["Cu", "4g", 0.5009, 0.2474, 0.028], ["Ge", "2f", 0.5, 0.7472, 0.25], ["S", "4g", 0.2955, 0.0313, 0.821], ["S", "4g", 0.2967, 0.4749, 0.5775]], "relaxed_in": "r²SCAN", "starting_structure": "a calculated one from the Open Quantum Materials Database"}, "ground_state": {"method": "r²SCAN", "program": "dft", "energy_above_hull_meV_per_atom": 8, "magnetic_order": "none"}, "notes_on_the_results": {"notes": ["The bands have a gap of 1.69 eV, against a gap of 1.70 eV without spin–orbit coupling.", "Within 0.3 eV of their bottom, the conduction bands have minima at Γ (one valley), at the zone-boundary point k = (0, 0.5, 0) (one valley, 0.26 eV higher) and at a point near k = (0.25, 0.5, −0.14) (2 valleys, 0.27 eV higher). Here k is in the reciprocal axes of the conventional cell. Valleys with a barrier of under 15 meV between them count as one. Where two bands cross, the interpolation can make the crossing look like a valley.", "The sums count the calculated bands' states within 1.2 eV of the band edges, with BoltzTraP2's limit on the Fermi function's argument (fd._FD_XMAX) set to 60. For the second set, our script finds the mean squared velocity at each energy in bins of 0.005 meV, on up to eight randomly shifted k-meshes.", "BoltzTraP2 interpolated the bands from 516 k-points that symmetry leaves distinct, and misses further points near the edges by about 1 meV. The crystal's lattice planes lie up to 10.2 Å apart, so each k-point near a band edge was put on a line of 12 across the zone, at right angles to those planes. As a check, the sums were repeated with lines of half as many, and with a Fourier series that is smoother from one line to the next, each time with other random shifts. That changes the given tables of Seebeck coefficients and conductivities by 2% or less, with a coefficient's size taken as at least 86 μV/K and at most 500.", "The undoped values hang on the gap, and the coefficient above all on the assumption that electrons and holes have the same relaxation time. At 900 K they hold only for a perfect crystal, since a real one's defects can outnumber so few carriers. At 300 and 600 K so few carriers cross the gap that they aren't given.", "The highest power factor is sought among the dopings of 10¹⁷ to 10²¹ per cm³ that give the coefficient the carriers' own sign, and leave the Fermi level within 0.5 eV of the gap. At 300 K it is still rising at one of those limits. At 300 K its coefficient is under 100 μV/K in size, so the carriers' own conduction of heat would leave a poor thermoelectric."]}, "run_times": {"this_property": ["r²SCAN+SOC single point with band energies, 3 runs (18 atoms, 32 k-points): from 26 s (bands at 5 k-points) to 63 s (bands at 145 k-points) on 16 vCPUs (AMD EPYC), summing to 2.1 min.", "r²SCAN+SOC single point with band energies, 2 runs (18 atoms, 32 k-points): 1.8 min (bands at 186 k-points) and 3.3 min (bands at 187 k-points) on 16 vCPUs (Intel Xeon).", "BoltzTraP2, band interpolation and Boltzmann transport, 3 runs (18 atoms, 15 bands): from 17 s (273 irreducible k-points) to 19 s (516 irreducible k-points) on 4 vCPUs (AMD EPYC), summing to 55 s.", "BoltzTraP2, band interpolation and search for valleys (18 atoms, 15 bands, 149 irreducible k-points): 3 s on 4 vCPUs (Intel Xeon).", "Together these used 2.0 vCPU-hours."]}}